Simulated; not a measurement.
{"formula": "NiPdVSe4", "space_group": "Imma", "property": "relaxed structure and formation energy", "method": {"name": "r²SCAN", "program": "dft", "known_error": "On magnetic metals in our tests, it missed measured formation enthalpies by 0.08 eV per atom and volumes by 2% on average. Its competing phases and elements may have used any of our builds. Put on one zero, their energies agreed within 0.13 meV per atom in nine of ten, but about one magnetic run in fifty ended in another state."}, "notes": ["A learned potential took the relaxation's first steps, and DFT finished it. No distortion of lower symmetry was looked for, except any that an order of spins or orbitals brings, so the crystal may be unstable against one.", "The hull is built from a list of measured and predicted phases of these elements, in the same method. Most of those were relaxed by a learned potential and then loosely by DFT, which in a few left the potential's cell as it was.", "In our tests the cohesive energies of 22 transition metals missed by 0.4 eV per atom on average, and a compound carries its elements' errors in proportion.", "The states at the Fermi level are averaged over about 0.1 eV.", "A label such as Se1 counts that element's sites, in the structure's order.", "Our list of phases has no other structure of this formula, so none was compared.", "Without a U, r²SCAN can turn an insulating sulfide or selenide with moments into a metal, as r²SCAN did GaV₄S₈ in our tests, though most such metals had no gap in HSE06 either.", "r²SCAN can give a metal moments that are too large, or that the real one lacks, and can choose the wrong order."], "structure": {"cell": {"a": 7.073, "b": 7.399, "c": 10.576}, "sites": [["Ni", "4a", 0, 0, 0], ["Pd", "4e", 0, 0.25, 0.6271], ["V", "4c", 0.25, 0.25, 0.25], ["Se", "8h", 0, 0.0126, 0.231], ["Se", "8i", 0.2252, 0.25, 0.0102]], "relaxed_in": "r²SCAN", "before_relaxation": {"source": "a calculated one from the Alexandria database", "space_group": "Imma", "cell": {"a": 7.05, "b": 7.524, "c": 10.573}, "sites": [["Ni", "4a", 0, 0, 0], ["Pd", "4e", 0, 0.25, 0.6302], ["V", "4c", 0.25, 0.25, 0.25], ["Se", "8h", 0, 0.0152, 0.232], ["Se", "8i", 0.2253, 0.25, 0.0113]]}}, "values": {"formation_energy_eV_per_atom": -0.52, "energy_above_hull_meV_per_atom": 80, "cohesive_energy_eV_per_atom": 3.88, "band_gap_eV": 0.0, "states_at_fermi_level_per_eV_per_atom": 0.42, "unenhanced_sommerfeld_coefficient_mJ_per_K2_per_mol_of_atoms": 0.98, "density_g_per_cm3": 6.38, "volume_Å3_per_atom": 19.77, "magnetic_order": "ferromagnetic", "kind_of_order_is_decided_in_this_method": true, "net_moment_μB_per_formula_unit": 1.65, "dimensions_of_bonding": 3, "is_polar": false, "nearest_neighbours_Å": {"Pd–Se": 2.43, "Ni–Se": 2.44, "V–Se": 2.5}, "neighbours": {"Ni": "6 Se at 2.44 Å [NiSe₆ octahedron, angles 81 to 99°]", "Pd": "4 Se (2 at 2.43 and 2 at 2.46 Å) [PdSe₄ tetrahedron, angles 105 to 111°]", "V": "6 Se (4 at 2.50 and 2 at 2.54 Å) [VSe₆ octahedron, angles 83 to 97°]", "Se1": "1 Ni at 2.44 Å, 1 Pd at 2.46 Å and 2 V at 2.50 Å", "Se2": "1 Pd at 2.43 Å, 2 Ni at 2.44 Å and 1 V at 2.54 Å"}, "shortest_distances_of_other_pairs_Å": {"V–V": 3.54, "Ni–V": 3.68, "Ni–Ni": 3.7}, "lowest_mixture_of_other_formulas": [{"formula": "V5Se8", "space_group": "C2/m", "share_of_atoms": 0.371, "formation_energy_eV_per_atom": -0.98, "structure_is_from": "the Materials Project"}, {"formula": "Ni3Se4", "space_group": "Fd-3m", "share_of_atoms": 0.333, "formation_energy_eV_per_atom": -0.368, "structure_is_from": "the Materials Project"}, {"formula": "PdSe", "space_group": "P4_2/m", "share_of_atoms": 0.267, "formation_energy_eV_per_atom": -0.389, "structure_is_from": "the Materials Project"}, {"formula": "PdSe2", "space_group": "Pbca", "share_of_atoms": 0.029, "formation_energy_eV_per_atom": -0.325, "structure_is_from": "the Materials Project"}], "energy_above_that_mixture_meV_per_atom": 80}, "notes_on_the_results": {"notes": ["Through its 6 Se, Ni shares edges with 2 Ni and 4 V, and corners with 6 Pd. Through its 4 Se, Pd shares corners with 6 Ni and 6 V. Through its 6 Se, V shares edges with 4 Ni and 2 V, and corners with 6 Pd.", "The formation energy is relative to ferromagnetic fcc Ni, fcc Pd (ferromagnetic in r²SCAN, unlike the real metal; the moments lower that metal by about 10 meV per Pd atom), bcc V and trigonal Se."]}, "run_times": {"relaxation_and_ground_state": ["The learned potential PET-OMat, first guess at the structure, which DFT may not use (14 atoms): 9 s on 4 vCPUs (Intel Xeon).", "r²SCAN single point, 2 runs (14 atoms): 18 s (45 k-points, spin-polarised) and 45 s (192 k-points, light settings) on 4 vCPUs (Intel Xeon).", "r²SCAN single point, 14 runs (spin-polarised): from 16 s to 1.9 min (both of those: 14 atoms, 192 k-points, light settings) on 16 vCPUs (Intel Xeon), summing to 14 min.", "r²SCAN relaxation, 2 runs (spin-polarised): 38 s (14 atoms, 144 k-points, 6 steps) and 86 s (28 atoms, 72 k-points, 5 steps) on 16 vCPUs (Intel Xeon).", "r²SCAN single point with band energies (14 atoms, 384 k-points, bands at 176 k-points, spin-polarised): 1.7 min on 16 vCPUs (Intel Xeon).", "Together these used 4.7 vCPU-hours."]}}